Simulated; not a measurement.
{"formula": "C13H21BrN2O", "space_group": "P-1", "property": "refractive index and optical absorption", "method": {"name": "r²SCAN+rVV10 by independent particles, moved to HSE06's gap, without excitons, local fields, phonons or spin–orbit coupling", "program": "dft", "known_error": "In our tests on three crystals of molecules or rare-gas atoms the refractive index was 6 to 9% too high, partly because their relaxed cells are denser than the measured ones."}, "notes": ["Local fields, which are strong in a molecule or a molecular ion, would lower the index most along its bonds, and can halve the birefringence, though they hardly changed a carbonate's.", "The onsets rest on HSE06's gap, which is too narrow in such crystals, and leave out excitons, which lower a real edge and so take back much of that error, or reverse it. In our two tests, that gap lay 0.3 and 0.4 eV above the measured edge of absorption.", "Coordinates of k are in the reciprocal axes of the conventional cell.", "The remaining notes are on the crystal's structure and ground state.", "In a crystal of molecules, the gap in r²SCAN+rVV10 was typically 35 to 45% narrower than by G₀W₀ in our tests."], "caution": "Some of these results are doubtful; see the notes after them.", "structure": {"cell": {"a": 8.731, "b": 8.888, "c": 9.681, "alpha": 76.81, "beta": 67.11, "gamma": 83.55}, "sites": [["C", "2i", 0.0131, 0.166, 0.3227], ["C", "2i", 0.0295, 0.8007, 0.8051], ["C", "2i", 0.0822, 0.5823, 0.1299], ["C", "2i", 0.1027, 0.8192, 0.5322], ["C", "2i", 0.1516, 0.8642, 0.0815], ["C", "2i", 0.1934, 0.7537, 0.7817], ["C", "2i", 0.2132, 0.7051, 0.0467], ["C", "2i", 0.2668, 0.7733, 0.5077], ["C", "2i", 0.2578, 0.4174, 0.4138], ["C", "2i", 0.3096, 0.7419, 0.6355], ["C", "2i", 0.3162, 0.1617, 0.566], ["C", "2i", 0.3807, 0.3212, 0.4756], ["C", "2i", 0.4355, 0.6785, 0.7988], ["H", "2i", 0.0299, 0.3874, 0.8961], ["H", "2i", 0.0303, 0.8942, 0.0736], ["H", "2i", 0.0462, 0.5711, 0.253], ["H", "2i", 0.0633, 0.1917, 0.0832], ["H", "2i", 0.0628, 0.8465, 0.4362], ["H", "2i", 0.1396, 0.127, 0.3086], ["H", "2i", 0.1389, 0.8646, 0.1981], ["H", "2i", 0.1317, 0.4707, 0.1004], ["H", "2i", 0.1479, 0.443, 0.5096], ["H", "2i", 0.2023, 0.1749, 0.6638], ["H", "2i", 0.2395, 0.9533, 0.0048], ["H", "2i", 0.2178, 0.3543, 0.3497], ["H", "2i", 0.322, 0.6718, 0.0776], ["H", "2i", 0.2903, 0.0986, 0.4933], ["H", "2i", 0.3111, 0.5265, 0.3404], ["H", "2i", 0.3569, 0.7642, 0.3949], ["H", "2i", 0.411, 0.1078, 0.1017], ["H", "2i", 0.4055, 0.0943, 0.6105], ["H", "2i", 0.4095, 0.3816, 0.549], ["H", "2i", 0.4737, 0.951, 0.1713], ["H", "2i", 0.4712, 0.3556, 0.1521], ["O", "2i", 0.4195, 0.0485, 0.1966], ["N", "2i", 0.2782, 0.7118, 0.8803], ["N", "2i", 0.4599, 0.6953, 0.6516], ["Br", "2i", 0.3904, 0.2894, 0.8862]], "relaxed_in": "r²SCAN+rVV10", "starting_structure": "a measured one from the Crystallography Open Database"}, "values": {"refractive_index_at_long_wavelengths": 1.7, "electronic_permittivity": 2.9, "refractive_index_at_589_nm": 1.74, "refractive_index_at_589_nm_by_polarisation": {"at 16° from b": 1.58, "at 42° from c": 1.79, "at 27° from a": 1.84}, "birefringence_at_long_wavelengths": 0.224, "birefringence_at_589_nm": 0.254, "abbe_number": 28, "onset_of_direct_absorption_at_1_per_μm_eV": 4.67, "onset_above_band_gap_eV": 0.03, "onset_of_direct_absorption_at_10_per_μm_eV": 4.71, "direct_absorption_at_589_nm_per_μm": 0, "efficiency_of_an_ideal_solar_cell_0.5_μm_thick_by_direct_absorption_percent": 0.0}, "ground_state": {"method": "r²SCAN+rVV10", "program": "dft", "energy_above_hull_meV_per_atom": 110, "magnetic_order": "none"}, "notes_on_the_results": {"notes": ["Every transition is moved up by 0.83 eV, which makes the least direct gap 4.67 eV, as in HSE06. The band gap in HSE06 is 4.64 eV, and without phonons nothing is absorbed between the two.", "The transition across r²SCAN+rVV10's least direct gap, at a point near k = (0.17, 0.56, 0.33), is weak: its Kane energy 2|p|²/m is 0.15 eV, as a mean over polarisations. The first transition at that point whose mean Kane energy is 1 eV or more lies 0.40 eV higher. But absorption is strong just above that gap, so the transition across the least direct gap doesn't describe the edge.", "Some polarisation reaches 1 per μm at 4.67 eV, and at 4.78 eV all of them do, a spread of 0.11 eV. The first polarisation lies at 40° from a and the last at 31° from b, 90° apart.", "Up to 12 eV, the mean ε₂, smoothed by 0.1 eV, has peaks of 3.2 at 5.3 eV, 2.9 at 6.4 eV and 2.9 at 8.2 eV.", "Spin–orbit coupling, which is left out, narrows the band gap by 0.08 eV, and may move the onsets by as much.", "The remaining notes are on the crystal's structure and ground state.", "Its volume ends 6% smaller than in the measured structure from which it began. The calculation leaves out thermal and zero-point expansion."]}, "run_times": {"this_property": ["HSE06 single point with band energies (76 atoms, 12 k-points, bands at 7 k-points): 70 s on 32 vCPUs (Intel Xeon).", "r²SCAN+rVV10 single point with independent-particle optics (76 atoms, 36 k-points, 268 bands, k·p interpolation between the k-points): 33 s on 16 vCPUs (AMD EPYC).", "r²SCAN+rVV10 single point with independent-particle optics (76 atoms, 36 k-points, 1 k-point for the optics, 111 empty bands): 23 s on 16 vCPUs (AMD EPYC).", "Together these used 52 vCPU-minutes."]}}